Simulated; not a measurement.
{"formula": "GaAlF6", "space_group": "R-3", "property": "point defect", "of": {"defect": "Mg on Al's site"}, "method": {"name": "DD-RSH-CAM supercell at one k-point, with the atoms held where r²SCAN left them after a search in PBEsol, and corrected for its size", "program": "VASP 6.6.1, with our DFT code for the band gap and the permittivities, and pydefect 0.10.1 for the correction", "known_error": "Four deep acceptors' levels were 0.4 to 1.2 eV deeper than measured."}, "notes": ["Charges from +1 to −1 were calculated, in a supercell of 64 atoms whose images lie 9.8 Å apart. There, at one mean-value k-point, away from Γ, VASP relaxed twelve defect structures with PBEsol, and then, with r²SCAN, the best at each charge that the defect held. A relaxation stops, often at its first step in the second functional, once it is predicted to gain under 4 meV more in the first or 8 meV in the second, and that gain is counted. One that runs out of steps may have up to 50 meV left. The size correction (after Kumagai and Oba) uses a static permittivity of 5.2 to 5.7 by axis.", "VASP then ran DD-RSH-CAM on four of the defect's structures and on the perfect cell, with the atoms held. Those are the states that were stable in r²SCAN or might become so, and the hybrid hasn't tested any other charge. The valence-band top is the perfect cell's highest level, moved by r²SCAN's step from its k-point to the true top, and the gap of 13.6 eV is DD-RSH-CAM's by our DFT code. DD-RSH-CAM's share of exact exchange falls from 100% at short range to 48% at long range, which is the inverse of the crystal's electronic permittivity, and is half way between at 0.3 Å.", "This Mg has no valence electron left to give once the defect's charge is −1, so at +1 the further holes are on the host's atoms. Only the nearest neighbours are listed, so longer bonds may be left out.", "The remaining notes are on the crystal's structure and ground state.", "The gap of a halide in r²SCAN is typically 25 to 35% too narrow, by our tests."], "caution": "Some of these results are doubtful; see the notes after them.", "values": {"host_band_gap_eV": 13.65, "stable_charges": [1, 0, -1], "further_charges_may_be_stable": true, "transition_levels": [{"charges": "+1/0", "above_valence_band_eV": 3.21, "below_conduction_band_eV": 10.44}, {"charges": "0/-1", "above_valence_band_eV": 4.76, "below_conduction_band_eV": 8.89}]}, "structure": {"cell": {"a": 4.903, "c": 12.792}, "sites": [["Ga", "3a", 0, 0, 0], ["Al", "3b", 0, 0, 0.5], ["F", "18f", 0.0082, 0.3986, 0.2481]], "relaxed_in": "r²SCAN", "starting_structure": "a calculated one from the Alexandria database"}, "ground_state": {"method": "r²SCAN", "program": "our DFT code", "energy_above_hull_meV_per_atom": 4, "magnetic_order": "none"}, "notes_on_the_results": {"notes": ["As the Fermi level rises through the gap, the defect's charge goes from +1 to 0, then −1. (+1/0) lies 3.21 eV above the valence-band top and 10.44 eV below the conduction-band bottom. (0/−1) lies 4.76 eV above the valence-band top and 8.89 eV below the conduction-band bottom.", "Counting from the valence-band top, the study from r²SCAN's energies, in HSE06's gap of 8.9 eV, has (0/−1) at 3.08 eV. That puts (0/−1) 5.85 eV below HSE06's conduction-band bottom. That study's energy at a charge of 0 isn't plain r²SCAN's, whose self-interaction tends to spread a carrier. The trapped hole's energy is taken from its orbital, as calculated in the same structure without that carrier.", "At a charge of −1, it has 6 F at 1.93 Å, where Al had 6 F at 1.81 Å. At a charge of 0, with one unpaired electron and 95% of the atoms' spin on one F, it has 6 F at 1.85 to 2.16 Å, where Al had 6 F at 1.81 Å. At a charge of +1, it has 5 F at 1.82 to 2.14 Å, where Al had 6 F at 1.81 Å (of which 1 F is now 2.35 Å away), and lies 0.5 Å off the site, and one F atom has moved 1.0 Å off its site, and two F have formed a bond of 1.45 Å.", "At a charge of +1, DD-RSH-CAM leaves a force of 3.7 eV/Å, net of any in the perfect cell, on an atom, so that state might gain up to some tenths of an eV by relaxing. With self-interaction taken out, the study in r²SCAN traps a hole 3.08 eV from the valence-band top, at a charge of 0. Methods can differ by half an eV or more on such a carrier, even on one structure.", "No starting structure put a second hole into the first one's distortion, so a state with two may lie lower than any here, which would deepen its level or add one.", "In the study in r²SCAN, the last hole at a charge of +1 is bound hardly more deeply, if at all, than one that traps itself in the perfect crystal, which gains 1.74 eV with its self-interaction avoided. So it may belong or pass to the host, and that charge may not be stable. In our tests on seven alkali halides, DD-RSH-CAM's gap was within 0.45 eV of the measured one in five, and 0.8 and 1.3 eV too wide in the two fluorides. So this gap may be too wide, and levels may lie nearer one edge or both than is given."]}, "run_times": {"this_property": ["Our DFT code, r²SCAN DFPT permittivity and Born charges with their ground state (8 atoms, 100 k-points, further k-points of its own for the field's response): 11 s on 4 vCPUs (AMD EPYC).", "Our DFT code, RPA@r²SCAN dielectric matrix at one q-point with its ground state (8 atoms, 9 k-points, 797 empty bands, 150 eV screening cutoff): 22 s on 4 vCPUs (Intel Xeon).", "Our DFT code, DD-RSH-CAM single point (8 atoms, 4×4×4 k-mesh): 10 s on 16 vCPUs (AMD EPYC).", "Our DFT code, DD-RSH-CAM's screened stand-in single point with band energies (8 atoms, 4×4×4 k-mesh, bands at 1 k-point): 13 s on 16 vCPUs (AMD EPYC).", "Our DFT code, r²SCAN single point (8 atoms, 100 k-points): 5 s on 4 vCPUs (AMD EPYC).", "Our DFT code, HSE06 single point with band energies (8 atoms, 4×4×4 k-mesh, bands at 1 k-point): 15 s on 16 vCPUs (AMD EPYC).", "Our DFT code, r²SCAN single point with band energies (8 atoms, 6×6×6 k-mesh, bands at 4 k-points): 6 s on 4 vCPUs (AMD EPYC).", "Our DFT code, r²SCAN DFPT Γ-point phonons, permittivity and Born charges with their ground state (8 atoms, 100 k-points, further k-points of its own for the field's response): 11 s on 16 vCPUs (AMD EPYC).", "pydefect, finite-size charge corrections, 18 runs: 1 to 3 s each on 4 vCPUs, summing to 37 s.", "Its runs, timed or not, include those on the perfect crystal, and the semilocal search for the defect's structures."]}}